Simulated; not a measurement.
{"formula": "Ba3Ti2S7", "space_group": "I4/mmm", "property": "band gap", "method": {"name": "HSE06, without phonons or spin–orbit coupling, but for the values that name the coupling", "program": "dft"}, "notes": ["The change that spin–orbit coupling makes to the gap is from HSE06 made self-consistent with it.", "Coordinates of k are in the reciprocal axes of the conventional cell."], "structure": {"cell": {"a": 4.796, "c": 25.34}, "sites": [["Ba", "2a", 0, 0, 0], ["Ba", "4e", 0, 0, 0.1812], ["Ti", "4e", 0, 0, 0.4015], ["S", "2b", 0, 0, 0.5], ["S", "4e", 0, 0, 0.3058], ["S", "8g", 0, 0.5, 0.0951]], "relaxed_in": "r²SCAN", "starting_structure": "a calculated one from the Alexandria database"}, "values": {"band_gap_eV": 0.59, "gap_type": "indirect", "valence_top_at": "zone-boundary point k = (0.5, 0.5, 0.5)", "conduction_bottom_at": "Γ", "least_direct_gap_eV": 0.82, "least_direct_gap_at": "Γ", "band_gap_with_spin_orbit_eV": 0.58, "valence_top_with_spin_orbit_at": "zone-boundary point k = (0.5, 0.5, 0)", "least_direct_gap_with_spin_orbit_eV": 0.76}, "ground_state": {"method": "r²SCAN", "program": "dft", "energy_above_hull_meV_per_atom": 38, "band_gap_eV": 0.11, "magnetic_order": "none"}, "notes_on_the_results": {"on_the_method": {"known_error": "In our tests on 27 semiconductors to which it gave under 1 eV, HSE06 missed the measured gap by 0.2 eV on average."}}, "run_times": {"this_property": ["HSE06 single point with band energies, 4 runs (12 atoms): from 20 s (64 k-points, bands at 2 k-points) to 30 s (64 k-points, bands at 3 k-points) on 16 vCPUs (AMD EPYC), summing to 95 s.", "HSE06 single point, 2 runs (12 atoms): 34 s (25 k-points) and 28 min (64 k-points) on 16 vCPUs (AMD EPYC).", "r²SCAN+SOC single point with band energies (12 atoms, 49 k-points, with a search for the band edges over many further k-points): 15 s on 16 vCPUs (AMD EPYC).", "HSE06+SOC single point with band energies, 2 runs (12 atoms, 25 k-points): 1.9 min (bands at 1 k-point) and 2.2 min (bands at 3 k-points) on 16 vCPUs (AMD EPYC).", "Together these used 9.3 vCPU-hours."]}}